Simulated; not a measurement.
{"formula": "FeTiO3", "space_group": "P1", "property": "the band gap in LAK, TASK, mTASK or HLE17, semilocal stand-ins for a hybrid", "method": {"name": "a meta-GGA made for gaps, starting from the crystal as relaxed in r²SCAN+U (U = 2.5 eV on Fe and 1.4 eV on Ti)", "program": "VASP 6.6.1", "settings": {"functional": "TASK"}, "run_in": "TASK", "in_general": "Each meta-GGA is self-consistent on the ground state's structure and magnetic order, without spin–orbit coupling. Against measured gaps, our mean signed errors for s–p semiconductors and for insulators over 4.5 eV were: TASK +0.1 and −0.5 eV, mTASK +0.4 and +0.5, LAK −0.2 and −2.4, HLE17 −0.3 and −1.7, and r²SCAN −0.6 and −2.5. All were low for oxides with empty d shells, and TASK averaged −0.7 in oxides and fluorides. VASP gives the levels, and our own scripts find the band edges. Any check in GPAW calls Libxc through a wrapper of our own for LAK and HLE17, and makes some of its PAW files afresh."}, "caution": "Some of these results are doubtful; see the notes after them.", "values": {"band_gap_in_TASK_in_eV": 0.45, "excess_of_the_least_direct_gap_over_the_band_gap_in_TASK_in_eV": 0.1}, "structure": {"cell": {"a": 5.078, "b": 5.108, "c": 5.515, "alpha": 116.76, "beta": 90.01, "gamma": 119.75}, "sites": [["Fe", "1a", 0, 0, 0], ["Fe", "1a", 0.2949, 0.5789, 0.8706], ["Ti", "1a", 0.501, 0.9979, 0.497], ["Ti", "1a", 0.7912, 0.5811, 0.374], ["O", "1a", 0.0818, 0.7764, 0.1919], ["O", "1a", 0.2027, 0.8017, 0.6663], ["O", "1a", 0.426, 0.5145, 0.2059], ["O", "1a", 0.585, 0.4562, 0.6677], ["O", "1a", 0.6946, 0.1242, 0.2058], ["O", "1a", 0.8633, 0.0686, 0.6753]], "relaxed_in": "r²SCAN+U (U = 2.5 eV on Fe and 1.4 eV on Ti)", "starting_structure": "a measured one from the Crystallography Open Database"}, "notes_on_the_results": {"notes": ["Band gap in TASK, by VASP, on the structure and in the magnetic order that r²SCAN+U gave: 0.45 eV, indirect. The least direct gap is 0.55 eV. That is in the zone of the magnetic cell, which is twice as large as the crystal's primitive cell and folds its bands. It has no U, but was started by a run in r²SCAN with one, in the ground state's filling of the d orbitals, and ended with markedly different occupations.", "Band gap in r²SCAN+U itself, by our DFT code in the ground state: 1.99 eV, indirect.", "Moments within atomic spheres in TASK: Fe 3.55 μB (r²SCAN+U has 3.41)."], "on_the_method": {"caveats": ["The run that gave this gap has no U, but was started by a run in r²SCAN with one, in the ground state's filling of the d orbitals, and ended with markedly different occupations."]}}, "run_times": {"this_calculation": ["VASP, TASK ground state and band-edge search, including its r²SCAN+U start (20 atoms, 48 k-points, spin-polarised): 2.4 h on 16 vCPUs (Intel Xeon)."]}}